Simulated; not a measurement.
{"formula": "Sr3YMg4", "space_group": "P4/mmm", "property": "relaxed structure and formation energy", "method": {"name": "r²SCAN", "program": "dft", "known_error": "On alloys and other crystals with few anions or none in our tests, it missed measured formation enthalpies by 0.05 eV per atom and volumes by 1.5% on average. Its competing phases and elements may have used any of our builds. Put on one zero, their energies agreed within 0.13 meV per atom in nine of ten, but about one magnetic run in fifty ended in another state."}, "notes": ["A learned potential took the relaxation's first steps, and DFT finished it. No distortion of lower symmetry was looked for, except any that an order of spins or orbitals brings, so the crystal may be unstable against one.", "The hull is built from a list of measured and predicted phases of these elements, in the same method. Most of those were relaxed by a learned potential and then loosely by DFT, which in a few left the potential's cell as it was.", "In our tests the cohesive energies of 22 transition metals missed by 0.4 eV per atom on average, and a compound carries its elements' errors in proportion.", "The states at the Fermi level are averaged over about 0.1 eV.", "A label such as Sr1 counts that element's sites, in the structure's order.", "The formation energy is relative to fcc Sr (ferromagnetic in r²SCAN, unlike the real metal; the moments lower that metal by about 8 meV per Sr atom), hcp Y (ferromagnetic in r²SCAN, unlike the real metal; the moments lower that metal by about 40 meV per Y atom) and hcp Mg.", "Our list of phases has no other structure of this formula, so none was compared."], "caution": "Some of these results are doubtful; see the notes after them.", "structure": {"cell": {"a": 4.054, "c": 16.708}, "sites": [["Sr", "1a", 0, 0, 0], ["Sr", "2g", 0, 0, 0.2632], ["Y", "1b", 0, 0, 0.5], ["Mg", "2h", 0.5, 0.5, 0.1298], ["Mg", "2h", 0.5, 0.5, 0.3978]], "relaxed_in": "r²SCAN", "before_relaxation": {"source": "a calculated one from the Alexandria database", "space_group": "P4/mmm", "cell": {"a": 4.023, "c": 16.827}, "sites": [["Sr", "1a", 0, 0, 0], ["Sr", "2g", 0, 0, 0.2641], ["Y", "1b", 0, 0, 0.5], ["Mg", "2h", 0.5, 0.5, 0.1323], ["Mg", "2h", 0.5, 0.5, 0.3978]]}}, "values": {"formation_energy_eV_per_atom": -0.049, "energy_above_hull_meV_per_atom": 41, "cohesive_energy_eV_per_atom": 2.09, "band_gap_eV": 0.0, "states_at_fermi_level_per_eV_per_atom": 0.83, "unenhanced_sommerfeld_coefficient_mJ_per_K2_per_mol_of_atoms": 1.95, "density_g_per_cm3": 2.72, "volume_Å3_per_atom": 34.32, "magnetic_order": "ferromagnetic", "kind_of_order_is_decided_in_this_method": false, "net_moment_μB_per_formula_unit": 0.22, "dimensions_of_bonding": 3, "is_polar": false, "nearest_neighbours_Å": {"Y–Mg": 3.34, "Sr–Mg": 3.59}, "neighbours": {"Sr1": "8 Mg at 3.59 Å and 4 Sr at 4.05 Å", "Sr2": "8 Mg (4 at 3.63 and 4 at 3.64 Å), 1 Y at 3.96 Å and 4 Sr at 4.05 Å", "Y": "8 Mg at 3.34 Å and 2 Sr at 3.96 Å", "Mg1": "8 Sr (4 at 3.59 and 4 at 3.63 Å)", "Mg2": "4 Y at 3.34 Å, 1 Mg at 3.41 Å and 4 Sr at 3.64 Å"}, "lowest_mixture_of_other_formulas": [{"formula": "SrMg2", "space_group": "P6_3/mmc", "share_of_atoms": 0.562, "formation_energy_eV_per_atom": -0.111, "structure_is_from": "the Materials Project"}, {"formula": "YMg", "space_group": "Pm-3m", "share_of_atoms": 0.25, "formation_energy_eV_per_atom": -0.112, "structure_is_from": "the Materials Project"}, {"formula": "Sr", "share_of_atoms": 0.188}], "energy_above_that_mixture_meV_per_atom": 41}, "notes_on_the_results": {"notes": ["The magnetic order is undecided, since a rougher run with opposed spins, which are slight within the atomic spheres, ended near or below parallel spins and wasn't followed up. DFT often gives a metal weak moments that the real one lacks, so this one's may not be real."]}, "run_times": {"relaxation_and_ground_state": ["The learned potential PET-MAD, first guess at the structure, which DFT may not use (8 atoms): 14 s on 4 vCPUs (AMD EPYC).", "r²SCAN single point, 8 runs: from 9 s (8 atoms, 144 k-points, light settings) to 26 s (8 atoms, 324 k-points, spin-polarised) on 4 vCPUs, summing to 2.4 min.", "r²SCAN single point (16 atoms, 72 k-points, spin-polarised, light settings): 13 s on 16 vCPUs (AMD EPYC).", "r²SCAN relaxation (8 atoms, 243 k-points, spin-polarised, 5 steps): 13 s on 16 vCPUs (AMD EPYC).", "r²SCAN single point with band energies (8 atoms, 324 k-points, bands at 103 k-points, spin-polarised): 15 s on 16 vCPUs (AMD EPYC).", "Together these used 22 vCPU-minutes."]}}